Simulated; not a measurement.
{"formula": "LaPt2SbAs", "space_group": "P4/nmm", "property": "Mössbauer parameters", "of": {"nucleus": "121Sb"}, "method": {"name": "r²SCAN", "program": "dft", "known_error": "In our tests its isomer shifts missed 16 measured ones by 0.5 mm/s on average, and its quadrupole couplings missed 83 measured ones of various elements, three of them Sb's, by 10% in the median."}, "notes": ["The parameters are for atoms at rest. Velocities are for the γ ray of 37.13 keV. The coupling is eQVzz, for the ground level's tabulated quadrupole moment Q of −543 mb (Stone, IAEA, INDC(NDS)-0833, 2021).", "The isomer shift is against InSb, from the density at the nucleus by a straight line that is fitted to the measured shifts of 16 sites. In our tests that line put InSb itself at +0.47 mm/s, and not at zero. How well it ranks similar crystals hasn't been tested.", "Spin–orbit coupling is left out, which can move the gradients at and beside Pt and Sb. In our tests it moved some heavy elements' by next to nothing, and Bi's in Bi₂Se₃ by over half."], "values": {"sites": {"Sb": {"isomer_shift_mm_per_s": 2.04, "quadrupole_coupling_mm_per_s": -0.32, "Vzz_1e21_V_per_m2": 0.74, "asymmetry": 0, "Vzz_axis": "along c (towards a neighbouring Pt)"}}}, "structure": {"origin_choice": 2, "cell": {"a": 4.619, "c": 10.025}, "sites": [["La", "2c", 0.25, 0.25, 0.2588], ["Pt", "2a", 0.75, 0.25, 0], ["Pt", "2c", 0.25, 0.25, 0.6038], ["Sb", "2c", 0.25, 0.25, 0.866], ["As", "2b", 0.75, 0.25, 0.5]], "relaxed_in": "r²SCAN", "starting_structure": "a calculated one from the Open Quantum Materials Database"}, "ground_state": {"method": "r²SCAN", "program": "dft", "energy_above_hull_meV_per_atom": 42, "magnetic_order": "none"}, "notes_on_the_results": {"notes": ["By Löwdin's projections, Sb's valence shell holds 1.55 s and 3.52 p electrons, of which the p orbital along the axis of Vzz holds 1.16 electrons, and the two across it 1.18 each on average. These counts move charge from anions to cations, so they compare only between sites with like neighbours, and to about 0.03 electron. In our tests an imbalance of under 0.2 electron followed the gradient poorly. In a few test crystals an s electron was worth about −19 mm/s of shift, and a p electron +1."]}, "run_times": {"this_property": ["r²SCAN single point with electric field gradients, 2 runs (10 atoms): 13 s (968 k-points) and 19 s (1,800 k-points) on 16 vCPUs (AMD EPYC).", "r²SCAN single point (10 atoms, 432 k-points): 31 s on 4 vCPUs (AMD EPYC).", "Together these used 11 vCPU-minutes."]}}